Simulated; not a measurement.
{"formula": "Ti4SiC2S", "space_group": "P-6m2", "property": "relaxed structure and formation energy", "method": {"name": "r²SCAN", "program": "dft", "known_error": "On alloys and other crystals with few anions or none in our tests, it missed measured formation enthalpies by 0.05 eV per atom and volumes by 1.5% on average. Its competing phases and elements may have used any of our builds. Put on one zero, their energies agreed within 0.13 meV per atom in nine of ten, but about one magnetic run in fifty ended in another state."}, "notes": ["A learned potential took the relaxation's first steps, and DFT finished it. No distortion of lower symmetry was looked for, except any that an order of spins or orbitals brings, so the crystal may be unstable against one.", "The hull is built from a list of measured and predicted phases of these elements, in the same method. Most of those were relaxed by a learned potential and then loosely by DFT, which in a few left the potential's cell as it was.", "In our tests the cohesive energies of 22 transition metals missed by 0.4 eV per atom on average, and a compound carries its elements' errors in proportion.", "The states at the Fermi level are averaged over about 0.1 eV.", "A label such as Ti1 counts that element's sites, in the structure's order.", "Our list of phases has no other structure of this formula, so none was compared."], "structure": {"cell": {"a": 3.126, "c": 11.993}, "sites": [["Ti", "2g", 0, 0, 0.3578], ["Ti", "2h", "1/3", "2/3", 0.1667], ["Si", "1a", 0, 0, 0], ["C", "2i", "2/3", "1/3", 0.2618], ["S", "1d", "1/3", "2/3", 0.5]], "relaxed_in": "r²SCAN", "before_relaxation": {"source": "a calculated one from the Open Quantum Materials Database", "space_group": "P-6m2", "cell": {"a": 3.127, "c": 12.044}, "sites": [["Ti", "2g", 0, 0, 0.3583], ["Ti", "2h", "1/3", "2/3", 0.1668], ["Si", "1a", 0, 0, 0], ["C", "2i", "2/3", "1/3", 0.2617], ["S", "1d", "1/3", "2/3", 0.5]]}}, "values": {"formation_energy_eV_per_atom": -1.128, "energy_above_hull_meV_per_atom": 33, "cohesive_energy_eV_per_atom": 6.33, "band_gap_eV": 0.0, "states_at_fermi_level_per_eV_per_atom": 0.36, "unenhanced_sommerfeld_coefficient_mJ_per_K2_per_mol_of_atoms": 0.85, "density_g_per_cm3": 4.51, "volume_Å3_per_atom": 12.68, "magnetic_order": "none", "dimensions_of_bonding": 3, "is_polar": false, "nearest_neighbours_Å": {"Ti–C": 2.14, "Ti–S": 2.48, "Ti–Si": 2.69}, "neighbours": {"Ti1": "3 C at 2.14 Å, 3 S at 2.48 Å and 10 Ti (3 at 2.92, 6 at 3.13 and 1 at 3.41 Å) [TiC₃S₃ octahedron, angles 78 to 94°]", "Ti2": "3 C at 2.14 Å, 3 Si at 2.69 Å and 9 Ti (3 at 2.92 and 6 at 3.13 Å)", "Si": "6 Ti at 2.69 Å [distorted trigonal prism]", "C": "6 Ti at 2.14 Å", "S": "6 Ti at 2.48 Å"}, "shortest_distances_of_other_pairs_Å": {"Si–Si": 3.13}, "lowest_mixture_of_other_formulas": [{"formula": "Ti2CS", "space_group": "P6_3/mmc", "share_of_atoms": 0.5, "formation_energy_eV_per_atom": -1.427, "structure_is_from": "the Materials Project"}, {"formula": "Ti3SiC2", "space_group": "P6_3/mmc", "share_of_atoms": 0.375, "formation_energy_eV_per_atom": -0.928, "structure_is_from": "the Materials Project"}, {"formula": "TiSi", "space_group": "Pnma", "share_of_atoms": 0.125, "formation_energy_eV_per_atom": -0.796, "structure_is_from": "the Materials Project"}], "energy_above_that_mixture_meV_per_atom": 33}, "notes_on_the_results": {"notes": ["Through its 3 C and 3 S, Ti1 shares a face with 1 Ti, edges with 9 Ti, and corners with 9 Ti (Ti–C/S–Ti 137 to 180°). Through its 3 C, Ti2 shares edges with 3 Ti, and corners with 9 Ti (Ti–C–Ti 94 to 180°). That count leaves out Si.", "The formation energy is relative to ω-Ti (lower in r²SCAN than its usual form), diamond Si, graphite and orthorhombic S₈.", "No lower state came from starting with parallel spins."]}, "run_times": {"relaxation_and_ground_state": ["The learned potential PET-MAD, first guess at the structure, which DFT may not use (8 atoms): 11 s on 4 vCPUs (AMD EPYC).", "r²SCAN single point, 5 runs (8 atoms): from 6 s (363 k-points, light settings) to 14 s (1,280 k-points) on 4 vCPUs (AMD EPYC), summing to 50 s.", "r²SCAN relaxation (8 atoms, 576 k-points, 6 steps): 18 s on 4 vCPUs (AMD EPYC).", "r²SCAN single point with band energies (8 atoms, 676 k-points, bands at 204 k-points): 17 s on 4 vCPUs (AMD EPYC).", "Together these used 6.4 vCPU-minutes."]}}